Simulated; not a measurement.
{"formula": "MgSc2Se4", "space_group": "Fd-3m", "property": "point defect", "of": {"defect": "interstitial Sc"}, "method": {"name": "DD-RSH-CAM supercell at one k-point, with the atoms held where r²SCAN left them after a search in PBEsol, and corrected for its size", "program": "VASP 6.6.1, with our DFT code for the band gap and the permittivities, and pydefect 0.10.1 for the correction"}, "notes": ["VASP then ran DD-RSH-CAM on six of the defect's structures and on the perfect cell, with the atoms held. Those are the states that were stable in r²SCAN or might become so, with any other spin that lay lowest in PBEsol but that neither of the two could hold, and the hybrid hasn't tested any other charge. The valence-band top is the perfect cell's highest level, moved by r²SCAN's step from its k-point to the true top, and the gap of 2.5 eV is DD-RSH-CAM's by our DFT code. DD-RSH-CAM's share of exact exchange falls from 100% at short range to 15% at long range, which is the inverse of the crystal's electronic permittivity, and is half way between at 0.4 Å.", "Where Sc has a partly filled d or f shell, its levels are less sure, since its structures and spins come from semilocal functionals, and a hybrid too can misplace such a shell.", "The remaining notes are on the crystal's structure and ground state.", "The gap in r²SCAN is typically 20 to 30% too narrow, by our tests."], "caution": "Some of these results are doubtful; see the notes after them.", "values": {"host_band_gap_eV": 2.48, "stable_charges": [3, 2, 1, 0], "further_charges_may_be_stable": true, "transition_levels": [{"charges": "+3/+2", "above_valence_band_eV": 1.76, "below_conduction_band_eV": 0.72}, {"charges": "+2/+1", "above_valence_band_eV": 2.41, "below_conduction_band_eV": 0.08}, {"charges": "+1/0", "above_valence_band_eV": null, "below_conduction_band_eV": null}]}, "structure": {"origin_choice": 2, "cell": {"a": 11.176}, "sites": [["Mg", "8a", 0.125, 0.125, 0.125], ["Sc", "16d", 0.5, 0.5, 0.5], ["Se", "32e", 0.2575, 0.2575, 0.2575]], "relaxed_in": "r²SCAN", "starting_structure": "a calculated one from the Materials Project"}, "ground_state": {"method": "r²SCAN", "program": "our DFT code", "energy_above_hull_meV_per_atom": 0, "magnetic_order": "none"}, "notes_on_the_results": {"notes": ["Charges from +3 to −1 were calculated, in a supercell of 56 atoms whose images lie 11.2 Å apart. There, at one mean-value k-point, away from Γ, VASP relaxed 19 defect structures with PBEsol, and then, with r²SCAN, the best at each charge that the defect held. A relaxation stops, often at its first step in the second functional, once it is predicted to gain under 4 meV more in the first or 8 meV in the second, and that gain is counted. One that runs out of steps may have up to 50 meV left. The size correction (after Kumagai and Oba) uses a static permittivity of 14.6.", "As the Fermi level rises through the gap, the defect's charge goes from +3 to +2, then +1, then 0. (+3/+2) lies 1.76 eV above the valence-band top and 0.72 eV below the conduction-band bottom. (+2/+1) lies 2.41 eV above the valence-band top and 0.08 eV below the conduction-band bottom. (+1/0) isn't settled: at a charge of 0, a further electron may well be held like the one before it, but this method can't show by how much. It isn't known whether the defect can turn negative.", "Counting from the valence-band top, the study from r²SCAN's energies, in HSE06's gap of 2.0 eV, has (+3/+2) at 1.28 eV; (+2/+1) at 1.71 eV; (+1/0) at 1.98 eV. That puts (+3/+2) 0.75 eV, (+2/+1) 0.33 eV and (+1/0) 0.05 eV below HSE06's conduction-band bottom.", "At a charge of +3, it has 6 Se at 2.59 to 2.97 Å and 1 Mg at 3.09 Å, and one Mg atom has moved 2.0 Å away from it. At a charge of +2, with one unpaired electron and 64% of the atoms' spin on one Sc, it has 6 Se at 2.65 to 2.93 Å and 1 Mg at 3.02 Å, and one Mg atom has moved 2.0 Å away from it. At a charge of +1, with two unpaired electrons and 32% of the atoms' spin on one Sc, it has 6 Se at 2.66 to 2.94 Å and 1 Mg at 3.01 Å, and one Mg atom has moved 2.0 Å away from it.", "These further numbers aren't settled. By DD-RSH-CAM's own states, at +3, +2, +1, 0 and −1, (+1/0) lies 0.19 eV inside the conduction band.", "Each charge's spin was chosen at a k-point that splits degenerate levels, and in PBEsol unless another came close there, so a higher one may be the true one. Only its likeliest places were calculated, so a lower one may have been missed. At a charge of +3, +2 and +1 it has pushed one Mg so far that it may have taken that atom's site, and left that atom as the interstitial. The two may then cost less apart. Only the nearest neighbours are listed, so longer bonds may be left out.", "In r²SCAN another spin lay about as low at a charge of +1 and 0. The hybrid may not have been run with that spin, so such a charge may be more stable than it seems here.", "The remaining notes are on the crystal's structure and ground state.", "Learned potentials relaxed some other structures of this formula and put them higher, and DFT didn't calculate them, so one may still be lower."], "on_the_method": {"known_error": "This sort of defect wasn't checked systematically, but donors' levels deeper than 0.1 eV were 0.4 eV from measured ones on average, and anion vacancies' 0.2 eV."}}, "run_times": {"this_property": ["Our DFT code, r²SCAN DFPT permittivity and Born charges with their ground state (14 atoms, 4×4×4 k-mesh, further k-points of its own for the field's response): 20 s on 16 vCPUs (AMD EPYC).", "Our DFT code, RPA@r²SCAN dielectric matrix at one q-point with its ground state (14 atoms, 1 k-point, 1,456 empty bands, 150 eV screening cutoff): 26 s on 16 vCPUs (AMD EPYC).", "Our DFT code, DD-RSH-CAM single point (14 atoms, 3×3×3 k-mesh): 30 s on 16 vCPUs (AMD EPYC).", "Our DFT code, r²SCAN single point (14 atoms, 3×3×3 k-mesh): 5 s on 4 vCPUs (AMD EPYC 9R45).", "Our DFT code, HSE06 single point (14 atoms, 3×3×3 k-mesh): 29 s on 16 vCPUs (AMD EPYC).", "Our DFT code, r²SCAN single point with band energies (14 atoms, 4×4×4 k-mesh, bands at 4 k-points): 10 s on 4 vCPUs (AMD EPYC).", "Our DFT code, r²SCAN DFPT Γ-point phonons, permittivity and Born charges with their ground state (14 atoms, 4×4×4 k-mesh, further k-points of its own for the field's response): 1.8 min on 4 vCPUs (AMD EPYC 9R45).", "pydefect, finite-size charge corrections, 31 runs: 2 to 4 s each on 4 vCPUs, summing to 78 s.", "Its runs, timed or not, include those on the perfect crystal, and the semilocal search for the defect's structures."]}}